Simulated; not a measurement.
{"formula": "La2PdSn6", "space_group": "Amm2", "property": "plasma frequency and Fermi velocity", "method": {"name": "r²SCAN", "program": "The DFT code and BoltzTraP2 26.3.1", "known_error": "In our tests on 28 metals, its plasma frequencies missed the measured ones by 13% in the median and were mostly too high, most of all in the magnets Fe and FeSn, at 1.7 and 2.6 times the measured."}, "notes": ["BoltzTraP2 interpolated the bands from 1023 irreducible k-points. The sums over the Fermi surface are at 300 K, without spin–orbit coupling. The plasma frequency is Drude's, unscreened. All electrons are taken to have one mean free path λ, which isn't calculated. Correlations that make electrons heavier are left out."], "caution": "The crystal's structure or ground state is in some doubt; see the notes after the results.", "values": {"plasma_frequency_eV": 3.38, "rms_fermi_velocity_1e5_m_per_s": 6.6, "resistivity_times_mean_free_path_1e-16_ohm_m2": 30.7, "lowest_plasma_frequency_eV": 1.74, "highest_plasma_frequency_eV": 4.06, "resistivity_times_mean_free_path_along_best_axis_1e-16_ohm_m2": 21.8, "resistivity_times_mean_free_path_along_worst_axis_1e-16_ohm_m2": 92.0}, "structure": {"cell": {"a": 4.524, "b": 4.503, "c": 24.327}, "sites": [["La", "2a", 0, 0, 0], ["La", "2a", 0, 0, 0.3346], ["Pd", "2b", 0.5, 0, 0.5548], ["Sn", "2a", 0, 0, 0.6139], ["Sn", "2a", 0, 0, 0.7314], ["Sn", "2b", 0.5, 0, 0.114], ["Sn", "2b", 0.5, 0, 0.2319], ["Sn", "2b", 0.5, 0, 0.4479], ["Sn", "2b", 0.5, 0, 0.874]], "relaxed_in": "r²SCAN", "starting_structure": "a calculated one from the Alexandria database"}, "ground_state": {"method": "r²SCAN", "program": "dft", "energy_above_hull_meV_per_atom": 27, "magnetic_order": "none"}, "notes_on_the_results": {"notes": ["The plasma frequency is 4.06 eV along b, 3.85 along a and 1.74 along c, with a root mean square of 3.38. On their own k-mesh, these sums have 0.28 states per eV and atom at the Fermi level.", "The resistivity times λ is 21.8 × 10⁻¹⁶ Ω m² along b, 24.5 along a and 92.0 along c, with a harmonic mean of 30.7.", "The remaining notes are on the crystal's structure and ground state.", "The crystal lies 27 meV per atom above another structure of this formula, one built by analogy with a form of Dy₂PdGe₆, in space group Cmce."]}, "run_times": {"this_property": ["r²SCAN single point with band energies, 7 runs (9 atoms, 243 k-points): from 14 s (bands at 68 k-points) to 51 s (bands at 1,023 k-points) on 16 vCPUs (AMD EPYC), summing to 3.8 min.", "BoltzTraP2, band interpolation and Boltzmann transport, 4 runs (9 atoms, 5 bands): from 4 s (398 irreducible k-points) to 8 s (1,023 irreducible k-points) on 4 vCPUs (Intel Xeon), summing to 23 s.", "Together these used 62 vCPU-minutes."]}}